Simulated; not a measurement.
{"formula": "Cs2NaBiCl6", "space_group": "Fm-3m", "property": "infrared spectrum", "method": {"name": "r²SCAN+rVV10, from the harmonic vibrations at Γ and the Born charges, with the response to a field in r²SCAN", "program": "dft", "known_error": "In our tests of r²SCAN on 200 measured infrared and Raman lines of 41 crystals, half of the frequencies were within 1.6% and nine in ten within 7%, soft ones worst, but no intensity was compared with a measurement."}, "notes": ["By symmetry, the optical modes are A1g + Eg + 2T2g, seen in Raman spectra alone; 4T1u, seen in infrared spectra alone; and T1g + T2u, seen in neither.", "Only a few kinds of bond are examined in naming a mode's motion, so it may also stretch others.", "The lines are at their harmonic, transverse frequencies, and a negative one is imaginary. Stability away from Γ wasn't calculated. Intensities are areas, averaged over directions and for a mole of the formula as it's written. A relative one has the largest as 100, and is null where symmetry forbids the line. Only the main shares of the kinetic energy are given.", "The values leave out spin–orbit coupling.", "The remaining notes are on the crystal's structure and ground state.", "Without spin–orbit coupling, the gap in r²SCAN+rVV10 of a compound of Pb, Bi or Po can be far wider than the real one, as it is in PbTe and Bi₂Te₃.", "With spin–orbit coupling a gap in r²SCAN+rVV10 is usually too narrow, so it needn't be nearer the real one than the gap without."], "caution": "Some of these results are doubtful; see the notes after them.", "values": {"infrared_active_lines": 4, "strongest_line_cm-1": 221, "its_intensity_km_per_mol": 1294, "total_intensity_km_per_mol": 1693, "highest_polar_longitudinal_frequency_cm-1": 274, "lines": [{"frequency_cm-1": -19, "symmetry": "T1g", "relative_intensity": null, "raman_active": false, "kinetic_energy": "Cl 100%", "motion": "turns BiCl₆ groups"}, {"frequency_cm-1": 43, "symmetry": "T2g", "relative_intensity": null, "raman_active": true, "kinetic_energy": "Cs 100%"}, {"frequency_cm-1": 48, "symmetry": "T1u", "relative_intensity": 7, "raman_active": false, "kinetic_energy": "Cs 62%, Bi 22%"}, {"frequency_cm-1": 68, "symmetry": "T2u", "relative_intensity": null, "raman_active": false, "kinetic_energy": "Cl 100%", "motion": "bends BiCl₆ groups"}, {"frequency_cm-1": 84, "symmetry": "T1u", "relative_intensity": 22, "raman_active": false, "kinetic_energy": "Cl 75%, Bi 20%", "motion": "bends BiCl₆ groups"}, {"frequency_cm-1": 108, "symmetry": "T2g", "relative_intensity": null, "raman_active": true, "kinetic_energy": "Cl 100%", "motion": "bends BiCl₆ groups"}, {"frequency_cm-1": 180, "symmetry": "T1u", "relative_intensity": 2, "raman_active": false, "kinetic_energy": "Na 67%, Bi 22%"}, {"frequency_cm-1": 221, "symmetry": "T1u", "relative_intensity": 100, "raman_active": false, "kinetic_energy": "Cl 70%, Na 23%", "motion": "stretches Bi–Cl antisymmetrically"}, {"frequency_cm-1": 235, "symmetry": "Eg", "relative_intensity": null, "raman_active": true, "kinetic_energy": "Cl 100%", "motion": "stretches Bi–Cl antisymmetrically"}, {"frequency_cm-1": 288, "symmetry": "A1g", "relative_intensity": null, "raman_active": true, "kinetic_energy": "Cl 100%", "motion": "stretches Bi–Cl symmetrically"}]}, "structure": {"cell": {"a": 10.767}, "sites": [["Cs", "8c", 0.25, 0.25, 0.25], ["Na", "4a", 0, 0, 0], ["Bi", "4b", 0.5, 0.5, 0.5], ["Cl", "24e", 0.2502, 0, 0]], "relaxed_in": "r²SCAN+rVV10", "starting_structure": "a measured one from the Crystallography Open Database"}, "ground_state": {"method": "r²SCAN+rVV10", "program": "dft", "energy_above_hull_meV_per_atom": 0, "magnetic_order": "none"}, "notes_on_the_results": {"notes": ["The Born charges, as means over directions and each element's atoms, are 1.30 for Cs, 1.42 for Na, 3.93 for Bi and −1.32 for Cl. A line's dipole needn't follow from the mean Born charges, since their principal values run from −2.38 to −0.79 for Cl. A flat surface's strongest phonon polariton, at which the permittivity is −1, lies at 261 cm⁻¹.", "The lowest vibration at Γ, at 19i cm⁻¹, is too near zero to tell whether the crystal would distort."]}, "run_times": {"this_property": ["r²SCAN+rVV10 finite-difference Γ-point phonons with their ground state (10 atoms, 3×3×3 k-mesh): 21 s on 16 vCPUs (AMD EPYC).", "r²SCAN DFPT permittivity and Born charges with their ground state (10 atoms, 3×3×3 k-mesh, further k-points of its own for the field's response): 26 s on 4 vCPUs (AMD EPYC).", "Together these used 7.3 vCPU-minutes."]}}